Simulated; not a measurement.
{"formula": "Zr4TiIn5", "space_group": "P4/mmm", "property": "magnetic ground state among collinear orders", "method": {"name": "r²SCAN", "program": "dft", "known_error": "On metals with no moment on V to Ni or in an f shell in our tests, it told rightly whether a magnet has a net moment or is an antiferromagnet in 4 of 7, gave moments to 7 of 18 that have no magnetic order, and made weak magnets' moments several times too large. Its competing phases and elements may have used any of our builds. Put on one zero, their energies agreed within 0.13 meV per atom in nine of ten, but about one magnetic run in fifty ended in another state."}, "notes": ["The moments are spins alone, and a site's is that within a sphere whose radius is about 0.4 of its atom's shortest bond.", "A label such as Zr1 counts that element's sites, in the structure's order.", "r²SCAN can give a metal moments that are too large, or that the real one lacks, and can choose the wrong order."], "caution": "Some of these results are doubtful; see the notes after them.", "structure": {"cell": {"a": 3.112, "c": 22.133}, "sites": [["Zr", "2g", 0, 0, 0.1967], ["Zr", "2g", 0, 0, 0.3984], ["Ti", "1a", 0, 0, 0], ["In", "1d", 0.5, 0.5, 0.5], ["In", "2h", 0.5, 0.5, 0.0943], ["In", "2h", 0.5, 0.5, 0.2975]], "relaxed_in": "r²SCAN", "starting_structure": "a calculated one from the Alexandria database"}, "values": {"magnetic_order": "antiferromagnetic", "kind_of_order_is_decided_in_this_method": false, "net_moment_μB_per_formula_unit": 0.0, "site_moments_μB": {"Zr1": [0.05, -0.05], "Ti": [1.04, -1.04]}, "list_of_orders": [{"order": "the ground state's order (spins opposed in none of the Ti–Ti pairs at 3.12 Å, none at 4.41 Å and all at 22.10 Å)", "energy_meV_per_magnetic_atom": -2.2}, {"order": "spins opposed in none of the Ti–Ti pairs at 3.12 Å, none at 4.41 Å and half at 22.10 Å", "energy_meV_per_magnetic_atom": -2.1}, {"order": "parallel spins", "energy_meV_per_magnetic_atom": 0}, {"order": "spins opposed in half of the Ti–Ti pairs at 3.12 Å, all at 4.41 Å and all at 22.10 Å", "energy_meV_per_magnetic_atom": 5.9}, {"order": "spins opposed in all of the Ti–Ti pairs at 3.12 Å, none at 4.41 Å and all at 22.10 Å (0.7 μB on Ti)", "energy_meV_per_magnetic_atom": 6.3}]}, "ground_state": {"method": "r²SCAN", "program": "dft", "energy_above_hull_meV_per_atom": 13}, "notes_on_the_results": {"notes": ["By their coarse meshes of k-points, the list's energies can be several meV off.", "The magnetic order is undecided, since the lowest states are too close to rank with confidence. One of them has a net moment of 1.0 μB per formula unit, and the values are for another. Spins are parallel out to 22.01 Å, and opposed in all of the Ti–Ti pairs at 22.13 Å and in all at 22.35 Å. The spins form alternating (001) layers, 22.1 Å apart.", "This is the lowest state found from nine collinear starts. The list's distances and energies, per Ti, are from rougher runs with fewer k-points, on the structure relaxed from parallel spins. With the two compared states relaxed and with the full k-points, this state lies 1.6 meV per Ti below parallel spins. The list leaves out further states, from +12.1 up."]}}